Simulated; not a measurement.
{"formula": "YVO2(SeO3)2", "space_group": "Aem2", "property": "phonon spectrum", "method": {"name": "harmonic phonons by finite displacements in r²SCAN", "program": "Our DFT code for the forces and phonopy 4.13 for the interpolation, with our own scripts for the force constants and sums", "known_error": "In our tests of r²SCAN, 11 of 136 crystals with a measured structure had an imaginary mode, and in 7 crystals whose lowest mode was at 20i to 73i cm⁻¹, VASP's lay within 9 cm⁻¹ of it."}, "notes": ["The force constants are from frozen waves at 6 distinct wavevectors, on a superlattice that is at least 10 Å across.", "The LO–TO splitting is from Born charges and ε∞ found by perturbation theory in our DFT code with r²SCAN.", "The zone's boundary is listed only where a wave doubles the cell.", "The dispersion's lines are in the reciprocal axes of the conventional cell, and run from Γ up to the wave that doubles the primitive cell. A point with * is interpolated, which is least sure for the lowest branches, and can make a real mode imaginary. At ζ = 0 the longitudinal modes have their shift for that direction. A mode with * that lies below the lowest calculated one may be the interpolation's own error.", "A negative frequency is an imaginary one.", "Wavevectors q are in the reciprocal axes of the conventional cell.", "The remaining notes are on the crystal's structure and ground state.", "The gap in r²SCAN is typically 20 to 30% too narrow, by our tests."], "caution": "Some of these results are doubtful; see the notes after them.", "structure": {"cell": {"a": 10.58, "b": 7.255, "c": 8.055}, "sites": [["Y", "4a", 0, 0, 0], ["V", "4b", 0.5, 0, 0.0095], ["Se", "4c", 0.2021, 0.25, 0.311], ["Se", "4c", 0.2738, 0.25, 0.8523], ["O", "4b", 0.5, 0, 0.2079], ["O", "4c", 0.1229, 0.25, 0.9269], ["O", "4c", 0.1375, 0.25, 0.5093], ["O", "4c", 0.4664, 0.25, 0.4711], ["O", "8d", 0.1122, 0.0697, 0.2433], ["O", "8d", 0.3242, 0.0626, 0.9665]], "relaxed_in": "r²SCAN", "starting_structure": "a measured one from the Crystallography Open Database"}, "values": {"has_imaginary_modes": true, "most_imaginary_frequency_cm-1": -415, "most_imaginary_at": "Γ", "highest_frequency_cm-1": 1045, "optical_frequencies_at_gamma_cm-1": [-415, 71, 76, 78, 87, 90, 117, 125, 130, 133, 136, 152, 162, 165, 172, 185, 193, 198, 199, 203, 206, 218, 219, 238, 242, 244, 252, 252, 266, 278, 288, 295, 303, 304, 307, 344, 381, 388, 390, 408, 419, 420, 431, 431, 440, 459, 468, 473, 481, 482, 527, 543, 543, 557, 581, 632, 644, 656, 669, 711, 751, 755, 757, 805, 820, 825, 849, 936, 1021], "frequencies_at_zone_boundary_cm-1": {"q = (1/2, 0, 0)": [-415, 36, 45, 51, 60, 63, 76, 81, 85, 119, 120, 129, 135, 138, 156, 156, 166, 179, 183, 195, 199, 199, 202, 202, 216, 227, 237, 240, 249, 252, 261, 265, 285, 289, 296, 302, 304, 318, 360, 381, 381, 393, 416, 417, 423, 424, 441, 453, 460, 480, 483, 487, 493, 524, 527, 559, 568, 580, 632, 645, 656, 711, 746, 751, 756, 757, 818, 821, 842, 849, 936, 1021], "q = (0, 0, 1)": [-412, 56, 75, 79, 80, 107, 114, 118, 127, 127, 128, 137, 140, 156, 157, 164, 166, 187, 191, 191, 193, 198, 212, 221, 235, 240, 241, 253, 265, 267, 285, 286, 301, 302, 309, 311, 313, 329, 340, 369, 378, 379, 383, 402, 408, 411, 429, 445, 461, 462, 482, 493, 496, 522, 525, 535, 535, 586, 637, 656, 684, 695, 708, 734, 782, 796, 806, 814, 821, 838, 934, 1045], "q = (1/2, 0, 1)": [-412, 61, 75, 85, 93, 111, 113, 116, 117, 126, 129, 135, 141, 144, 159, 163, 174, 183, 186, 188, 191, 199, 218, 218, 235, 245, 248, 253, 255, 266, 284, 285, 302, 303, 305, 309, 317, 328, 355, 369, 376, 380, 380, 405, 407, 412, 430, 442, 461, 470, 475, 492, 498, 513, 520, 531, 548, 586, 637, 665, 688, 705, 707, 710, 788, 790, 806, 818, 826, 833, 934, 1044], "q = (1/2, 1/2, 1/2)": [66, 66, 84, 84, 91, 91, 100, 100, 129, 129, 144, 144, 157, 157, 168, 168, 179, 179, 198, 198, 209, 209, 218, 218, 229, 229, 242, 242, 261, 261, 275, 275, 295, 295, 313, 313, 335, 335, 357, 357, 382, 382, 394, 394, 413, 413, 427, 427, 462, 462, 489, 489, 506, 506, 540, 540, 582, 582, 653, 653, 672, 672, 735, 735, 761, 761, 823, 823, 827, 827, 1000, 1000], "q = (0, 1/2, 1/2)": [69, 69, 85, 85, 89, 89, 104, 104, 131, 131, 141, 141, 153, 153, 167, 167, 176, 176, 199, 199, 213, 213, 217, 217, 232, 232, 242, 242, 259, 259, 275, 275, 296, 296, 313, 313, 334, 334, 355, 355, 383, 383, 395, 395, 410, 410, 427, 427, 463, 463, 479, 479, 527, 527, 538, 538, 576, 576, 652, 652, 672, 672, 738, 738, 759, 759, 820, 820, 830, 830, 1000, 1000]}, "dispersion_cm-1": {"(ζ, 0, 0)": {"ζ = 0": [-415, 0, 0, 0, 71, 77, 78, 87, 91, 118, 125, 130, 133, 138, 152, 162, 172, 174, 185, 193, 198, 199, 203, 206, 219, 221, 238, 242, 244, 253, 258, 266, 286, 288, 295, 303, 304, 318, 361, 381, 388, 390, 408, 419, 424, 431, 434, 459, 460, 473, 481, 481, 492, 527, 543, 557, 558, 581, 632, 645, 656, 711, 747, 751, 755, 757, 819, 820, 842, 849, 936, 1021], "ζ = 1/4*": [-415, 21, 29, 34, 63, 75, 77, 84, 88, 119, 122, 129, 135, 138, 154, 160, 167, 178, 184, 195, 198, 199, 202, 204, 218, 223, 239, 240, 247, 252, 259, 266, 286, 289, 295, 303, 304, 318, 360, 381, 384, 393, 410, 421, 423, 425, 439, 456, 460, 480, 480, 482, 493, 527, 533, 559, 564, 581, 632, 645, 656, 711, 746, 751, 755, 757, 818, 821, 842, 849, 936, 1021], "ζ = 1/2": [-415, 36, 45, 51, 60, 63, 76, 81, 85, 119, 120, 129, 135, 138, 156, 156, 166, 179, 183, 195, 199, 199, 202, 202, 216, 227, 237, 240, 249, 252, 261, 265, 285, 289, 296, 302, 304, 318, 360, 381, 381, 393, 416, 417, 423, 424, 441, 453, 460, 480, 483, 487, 493, 524, 527, 559, 568, 580, 632, 645, 656, 711, 746, 751, 756, 757, 818, 821, 842, 849, 936, 1021]}, "(0, ζ, 0)": {"ζ = 0": [-77, 0, 0, 0, 71, 76, 87, 90, 117, 122, 125, 130, 136, 146, 152, 162, 165, 172, 185, 193, 198, 203, 206, 218, 219, 238, 241, 244, 251, 253, 265, 274, 278, 288, 295, 303, 307, 321, 344, 381, 390, 392, 408, 420, 431, 431, 440, 454, 468, 473, 481, 482, 527, 535, 543, 557, 560, 581, 644, 656, 668, 669, 751, 755, 757, 797, 805, 820, 825, 849, 936, 1021], "ζ = 1/2*": [61, 68, 74, 94, 94, 96, 104, 116, 126, 131, 135, 139, 150, 151, 168, 172, 177, 181, 199, 199, 206, 212, 219, 223, 224, 231, 238, 243, 254, 256, 267, 289, 301, 301, 306, 315, 329, 331, 348, 366, 380, 385, 396, 402, 409, 417, 424, 429, 461, 465, 475, 486, 521, 528, 534, 545, 568, 591, 655, 658, 661, 675, 720, 744, 760, 813, 815, 820, 832, 836, 937, 1034], "ζ = 1": [-412, 56, 75, 79, 80, 107, 114, 118, 127, 127, 128, 137, 140, 156, 157, 164, 166, 187, 191, 191, 193, 198, 212, 221, 235, 240, 241, 253, 265, 267, 285, 286, 301, 302, 309, 311, 313, 329, 340, 369, 378, 379, 383, 402, 408, 411, 429, 445, 461, 462, 482, 493, 496, 522, 525, 535, 535, 586, 637, 656, 684, 695, 708, 734, 782, 796, 806, 814, 821, 838, 934, 1045]}, "(0, 0, ζ)": {"ζ = 0": [-415, 0, 0, 0, 72, 76, 78, 87, 90, 117, 125, 130, 133, 136, 152, 165, 165, 177, 185, 193, 198, 199, 203, 214, 218, 219, 242, 244, 245, 251, 253, 266, 278, 288, 298, 304, 307, 309, 344, 382, 388, 390, 419, 420, 423, 431, 440, 443, 459, 468, 473, 482, 492, 527, 543, 543, 557, 581, 632, 644, 669, 684, 711, 751, 755, 757, 805, 825, 832, 851, 986, 1021], "ζ = 5/12*": [-416, 39, 45, 68, 78, 87, 94, 94, 118, 121, 128, 129, 133, 134, 150, 160, 160, 173, 187, 191, 196, 197, 217, 221, 224, 233, 239, 245, 251, 251, 254, 281, 282, 300, 303, 304, 308, 309, 340, 380, 383, 388, 408, 414, 418, 423, 436, 443, 460, 464, 475, 485, 492, 526, 534, 540, 548, 582, 634, 650, 676, 687, 710, 748, 760, 771, 807, 818, 829, 844, 995, 1014], "ζ = 1/2*": [-416, 46, 53, 76, 80, 88, 97, 103, 116, 120, 129, 132, 133, 146, 150, 159, 160, 171, 188, 190, 196, 197, 218, 221, 227, 235, 238, 248, 254, 254, 255, 282, 288, 301, 303, 309, 309, 309, 339, 379, 381, 387, 403, 411, 417, 420, 435, 443, 460, 463, 476, 486, 492, 526, 532, 539, 546, 582, 635, 651, 678, 688, 709, 745, 764, 776, 807, 816, 828, 842, 984, 1021], "ζ = 1": [-412, 56, 75, 79, 80, 107, 114, 118, 127, 127, 128, 137, 140, 156, 157, 164, 166, 187, 191, 191, 193, 198, 212, 221, 235, 240, 241, 253, 265, 267, 285, 286, 301, 302, 309, 311, 313, 329, 340, 369, 378, 379, 383, 402, 408, 411, 429, 445, 461, 462, 482, 493, 496, 522, 525, 535, 535, 586, 637, 656, 684, 695, 708, 734, 782, 796, 806, 814, 821, 838, 934, 1045]}}, "density_of_states": {"bin_width_cm-1": 100, "percent_of_modes": [8, 20, 18, 13, 14, 8, 5, 6, 6, 1, 1], "percent_imaginary": 0.9}, "mean_frequency_cm-1": null, "zero_point_energy_meV_per_atom": null, "vibrational_entropy_J_per_K_mol_atoms": null, "isochoric_heat_capacity_J_per_K_mol_atoms": null}, "ground_state": {"method": "r²SCAN", "program": "our DFT code", "energy_above_hull_meV_per_atom": 14, "magnetic_order": "none"}, "notes_on_the_results": {"notes": ["There are imaginary modes at 4 of the 6 wavevectors that were calculated. The lowest calculated mode is 415i cm⁻¹ at Γ. It has 52% of its kinetic energy on V and 47% on O, and moves the atoms mostly along b. O moves furthest. So the crystal would distort at 0 K.", "The optical frequencies at Γ are without the shift of the longitudinal modes, which takes none above the highest.", "The sums over the modes don't count as values, since they need every mode to be real. With every imaginary mode, which is 0.9% of all, taken as a real one of the same size, the sums over the zone give a mean frequency of 381 cm⁻¹, a zero-point energy of 70.8 meV per atom, and at 298 K an entropy of 19.4 and a heat capacity of 18.5 J/(K·mol of atoms). The lowest gap in the spectrum runs from 601 to 632 cm⁻¹."]}, "run_times": {"this_property": ["Our DFT code, r²SCAN single point (24 atoms, 128 k-points): 64 s on 4 vCPUs (AMD EPYC).", "Our DFT code, r²SCAN single point, 181 runs: from 25 s (24 atoms, 128 k-points) to 1.8 min (48 atoms, 64 k-points) on 16 vCPUs (AMD EPYC), summing to 3.3 h.", "Our DFT code, r²SCAN DFPT permittivity and Born charges with their ground state (24 atoms, 72 k-points, further k-points of its own for the field's response): 84 s on 16 vCPUs (AMD EPYC).", "phonopy, phonon spectrum and thermal properties from given force constants (24 atoms): 5 s on 4 vCPUs (AMD EPYC).", "phonopy, phonon density of states from given force constants (24 atoms): 3 s on 4 vCPUs (AMD EPYC).", "phonopy, phonon dispersion from given force constants (24 atoms): 1 s on 4 vCPUs (AMD EPYC).", "Together these used 53 vCPU-hours."]}}